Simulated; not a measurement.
{"formula": "Cs2Sb2OF10", "space_group": "P2/c", "property": "relaxed structure and formation energy", "method": {"name": "r²SCAN", "program": "dft", "known_error": "On oxides and halides in our tests, it missed measured formation enthalpies by 0.07 eV per atom and volumes by 1% on average. Its competing phases and elements may have used any of our builds. Put on one zero, their energies agreed within 0.13 meV per atom in nine of ten, but about one magnetic run in fifty ended in another state."}, "notes": ["A learned potential took the relaxation's first steps, and DFT finished it. No distortion of lower symmetry was looked for, except any that an order of spins or orbitals brings, so the crystal may be unstable against one.", "The values with spin–orbit coupling rest on a further run, with no atom moved. All the others leave it out.", "The hull is built from a list of measured and predicted phases of these elements, in the same method. Most of those were relaxed by a learned potential and then loosely by DFT, which in a few left the potential's cell as it was.", "A label such as F1 counts that element's sites, in the structure's order.", "The formation energy is relative to bcc Cs, rhombohedral Sb, O₂ molecules and F₂ molecules.", "Our list of phases has no other structure of this formula, so none was compared.", "The gap of a halide in r²SCAN is typically 25 to 35% too narrow, by our tests."], "caution": "Some of these results are doubtful; see the notes after them.", "structure": {"cell": {"a": 7.474, "b": 5.232, "c": 13.978, "beta": 100.27}, "sites": [["Cs", "4g", 0.2624, 0.1041, 0.0908], ["Sb", "4g", 0.2075, 0.4861, 0.8327], ["O", "2e", 0, 0.3649, 0.25], ["F", "4g", 0.082, 0.1849, 0.8595], ["F", "4g", 0.142, 0.3638, 0.4467], ["F", "4g", 0.2909, 0.3417, 0.7237], ["F", "4g", 0.3467, 0.2161, 0.3177], ["F", "4g", 0.4171, 0.3475, 0.9141]], "relaxed_in": "r²SCAN", "before_relaxation": {"source": "a calculated one from the Materials Project", "space_group": "P2/c", "cell": {"a": 7.597, "b": 5.465, "c": 14.273, "beta": 100.6}, "sites": [["Cs", "4g", 0.2654, 0.0905, 0.0928], ["Sb", "4g", 0.2062, 0.4832, 0.8335], ["O", "2e", 0, 0.3702, 0.25], ["F", "4g", 0.0804, 0.1931, 0.8619], ["F", "4g", 0.1409, 0.3606, 0.4443], ["F", "4g", 0.2897, 0.334, 0.7272], ["F", "4g", 0.3479, 0.2317, 0.3165], ["F", "4g", 0.4137, 0.3488, 0.9165]]}}, "values": {"formation_energy_eV_per_atom": -2.711, "energy_above_hull_meV_per_atom": 0, "cohesive_energy_eV_per_atom": 3.92, "band_gap_eV": 5.1, "gap_is_direct": false, "least_direct_gap_eV": 5.12, "density_g_per_cm3": 4.42, "volume_Å3_per_atom": 17.93, "magnetic_order": "none", "formation_energy_with_spin_orbit_eV_per_atom": -2.705, "band_gap_with_spin_orbit_eV": 5.1, "least_direct_gap_with_spin_orbit_eV": 5.12, "dimensions_of_bonding": 3, "is_polar": false, "nearest_neighbours_Å": {"Sb–F": 1.9, "Sb–O": 1.93, "Cs–F": 2.97}, "neighbours": {"Cs": "11 F at 2.97 to 3.46 Å and 1 O at 3.49 Å [1 more F at 3.75 Å]", "Sb": "5 F (1 at 1.90, 3 at 1.91 and 1 at 1.92 Å) and 1 O at 1.93 Å [SbF₅O octahedron, angles 87 to 95°]", "O": "2 Sb at 1.93 Å (132° apart) and 2 Cs at 3.49 Å", "F1, F4 and F5": "1 Sb at 1.91 Å and 2 Cs at 3.03 to 3.37 Å", "F2": "1 Sb at 1.92 Å and 3 Cs (1 at 3.20, 1 at 3.27 and 1 at 3.46 Å)", "F3": "1 Sb at 1.90 Å and 2 Cs at 2.97 and 3.43 Å"}, "shortest_distances_of_other_pairs_Å": {"Sb–Sb": 3.52}, "lowest_mixture_of_other_formulas": [{"formula": "CsSbF6", "space_group": "R-3", "share_of_atoms": 0.533, "formation_energy_eV_per_atom": -2.802, "structure_is_from": "the Materials Project"}, {"formula": "CsSbOF4", "space_group": "Cmce", "share_of_atoms": 0.467, "formation_energy_eV_per_atom": -2.604, "structure_is_from": "the Materials Project"}], "energy_above_that_mixture_meV_per_atom": -1}, "notes_on_the_results": {"notes": ["In a separate calculation of its elastic constants at 0 K, a strain lowered the structure's energy, so it came out mechanically unstable. These values are for it undistorted.", "Through its 1 O and 5 F, Sb shares a corner with 1 Sb (Sb–O–Sb 132°). That count leaves out Cs.", "No moments survive from a start with parallel spins.", "The band gap is indirect, from the zone-boundary point k = (0, 0.5, 0) to Γ. The least direct gap lies at Γ. Here k is in the reciprocal axes of the conventional cell."]}, "run_times": {"relaxation_and_ground_state": ["r²SCAN single point, 2 runs (30 atoms): 12 s (18 k-points, spin-polarised) and 15 s (80 k-points) on 16 vCPUs (AMD EPYC).", "r²SCAN single point (30 atoms, 12 k-points): 15 s on 4 vCPUs (AMD EPYC).", "r²SCAN relaxation (30 atoms, 18 k-points, 5 steps): 12 s on 16 vCPUs (AMD EPYC).", "r²SCAN single point with band energies, 2 runs (30 atoms, 18 k-points): 10 s (bands at 10 k-points) and 16 s (bands at 55 k-points) on 16 vCPUs (AMD EPYC).", "r²SCAN+SOC single point with band energies (30 atoms, 12 k-points, bands at 12 k-points): 25 s on 16 vCPUs (AMD EPYC).", "Together these used 25 vCPU-minutes."]}}